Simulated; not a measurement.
{"formula": "HoPt2", "space_group": "Fd-3m", "property": "relaxed structure and ground state", "method": {"name": "LDA", "program": "our DFT code", "in_general": "The crystal is relaxed with density functional theory in our DFT code, a plane-wave PAW code, using LDA, the local density approximation, with spin. DFT starts from a learned potential's guess (PET-MAD or PET-OMat) where that lies near the starting structure, and from the starting structure too where the guess goes far. A few collinear magnetic orders are tried wherever a moment survives, and the relaxation keeps the starting symmetry unless such an order lowers it. All this is at 0 K, for perfectly ordered crystals, without zero-point energy, spin–orbit coupling, a Hubbard U or long-range dispersion forces.", "caveats": ["Holding 4f in the core can leave false steps in formation energy against La and Lu, which keep it in the valence. We haven't measured them in LDA. A frozen 4f shell overstates the lanthanides' contraction. In our r²SCAN tests against measured cells, insulators' volumes were typically 2% too large with Pr or Nd and 1 to 2% too small with Dy to Tm, against 0.5% too large with Y, La or Lu.", "Its PAW files were made for PBE, and in tests two programs' LDA formation energies typically differed by 0.01 eV per atom, and by 0.02 in oxides.", "Our PAW files hold the 4f electrons of Ho in the core, as those of a trivalent ion, so its 4f moments and levels are left out unless a method treats that shell by name."]}, "notes": ["Ho is calculated as trivalent, with its 4f electrons held in the core, so their moment and levels are left out. Its PAW file is pslibrary's, regenerated by Quantum ESPRESSO 7.5's atomic code with an added f projector that was set by agreement with VASP.", "Holding 4f in the core can leave false steps in formation energy against La and Lu, which keep it in the valence. We haven't measured them in LDA. A frozen 4f shell overstates the lanthanides' contraction. In our r²SCAN tests against measured cells, insulators' volumes were typically 2% too large with Pr or Nd and 1 to 2% too small with Dy to Tm, against 0.5% too large with Y, La or Lu."], "structure": {"origin_choice": 2, "cell": {"a": 7.509}, "sites": [["Ho", "8a", 0.125, 0.125, 0.125], ["Pt", "16d", 0.5, 0.5, 0.5]], "relaxed_in": "LDA", "starting_structure": "a measured one from the Crystallography Open Database", "before_relaxation": {"space_group": "Fd-3m", "origin_choice": 2, "cell": {"a": 7.586}, "sites": [["Ho", "8a", 0.125, 0.125, 0.125], ["Pt", "16d", 0.5, 0.5, 0.5]]}}, "values": {"volume_Å3_per_atom": 17.64, "density_g_per_cm3": 17.42, "formation_energy_eV_per_atom": -1.146, "band_gap_eV": 0.0, "magnetic_order_without_4f_moments": "none"}, "measured": ["Measured at an unlisted temperature: a = 7.586 Å (Transactions of the Metallurgical Society of AIME 236, 1509, 1966; COD 1537883). The relaxed volume is 3.0% smaller."], "notes_on_the_results": {"notes": ["Relaxed HoPt₂: space group Fd-3m, 6 atoms in the primitive cell, 17.64 Å³ per atom, 17.42 g/cm³", "Neighbours: Ho has 12 Pt at 3.11 Å and 4 Ho at 3.25 Å. Pt has 6 Pt at 2.65 Å and 6 Ho at 3.11 Å [icosahedron].", "Formation energy: −1.146 eV per atom, from hcp Ho (space group P6_3/mmc) and fcc Pt (space group Fm-3m).", "Magnetism: no moments. No lower state came from starting with parallel spins. Ho's 4f moment is left out, since its 4f electrons are held in the core.", "Band gap (LDA): none, so it is a metal. The density of states at the Fermi level, averaged over about 0.1 eV, is 0.53 per eV per atom."]}, "run_times": {"this_calculation": ["The learned potential PET-OMat, first guess at the structure, which DFT may not use (6 atoms): 7 s on 4 vCPUs (AMD EPYC).", "Our DFT code, LDA single point, 5 runs (6 atoms): from 2 s (7×7×7 k-mesh, light settings) to 6 s (7×7×7 k-mesh, spin-polarised, light settings) on 4 vCPUs (Intel Xeon), summing to 20 s.", "Our DFT code, LDA relaxation (6 atoms, 7×7×7 k-mesh, 4 steps): 11 s on 4 vCPUs (Intel Xeon).", "Our DFT code, LDA single point with band energies (6 atoms, 432 k-points, bands at 83 k-points): 6 s on 4 vCPUs (Intel Xeon).", "Together these used 2.9 vCPU-minutes."]}}